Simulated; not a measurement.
{"formula": "LaBiZnFeO6", "space_group": "Pc", "property": "Bader charges", "method": {"name": "r²SCAN+U (U = 2.5 eV on Fe), with Bader's analysis of the density", "program": "our DFT code", "known_error": "In our tests on over 100 crystals, our DFT code's and VASP's mean charges of an element differed by 0.01 e in the median, and by about 0.3 e at most, in perchlorates, where our DFT code's match a calculation with all the electrons."}, "notes": ["Sites are numbered by element in the order of the structure's list, and are given only where an element's atoms differ by 0.05 e or more.", "A Bader charge is not an oxidation state: in a salt it's usually smaller, and in an alloy it also counts how the atoms share the space.", "Our own script averages the atoms' charges, and gives any maximum of the density on a bond between two like atoms of a non-metal or metalloid to those atoms.", "The values leave out spin–orbit coupling.", "The remaining notes are on the crystal's structure and ground state.", "In our tests on oxides, the gap in r²SCAN with a U missed measured ones by 0.5 eV on average, and was about as often too wide as too narrow.", "r²SCAN+U can choose the wrong magnetic order, or give one to a crystal that really has none."], "caution": "The crystal's structure or ground state is in some doubt; see the notes after the results.", "structure": {"cell": {"a": 5.479, "b": 6.44, "c": 9.355, "beta": 124.51}, "sites": [["La", "2a", 0, 0.1461, 0], ["Bi", "2a", 0.2295, 0.3253, 0.7398], ["Zn", "2a", 0.4805, 0.1237, 0.4861], ["Fe", "2a", 0.7516, 0.2919, 0.2599], ["O", "2a", 0.0616, 0.0859, 0.3028], ["O", "2a", 0.3661, 0.3896, 0.2014], ["O", "2a", 0.4685, 0.0941, 0.6906], ["O", "2a", 0.5598, 0.2174, 0.0094], ["O", "2a", 0.8198, 0.2111, 0.4888], ["O", "2a", 0.9405, 0.4496, 0.8128]], "relaxed_in": "r²SCAN+U (U = 2.5 eV on Fe)", "starting_structure": "a calculated one from the Alexandria database"}, "values": {"mean_charges_e": {"La": 2.18, "Bi": 2.13, "Zn": 1.29, "Fe": 1.87, "O": -1.25}, "charges_of_unlike_sites_e": {"O1": -1.3, "O2": -1.22, "O3": -1.24, "O4": -1.26, "O5": -1.24, "O6": -1.21}, "mean_basin_volumes_Å3": {"La": 17.5, "Bi": 16.7, "Zn": 11.3, "Fe": 8.4, "O": 13.7}}, "ground_state": {"method": "r²SCAN+U", "program": "our DFT code", "energy_above_hull_meV_per_atom": 136, "magnetic_order": "antiferromagnetic"}, "notes_on_the_results": {"notes": ["The remaining notes are on the crystal's structure and ground state.", "The ground state's band edges weren't searched for again with spin–orbit coupling, so its gap with that may be too wide."]}, "run_times": {"this_property": ["Our DFT code, r²SCAN+U single point with Bader charges (40 atoms, 168 k-points, spin-polarised): 4.3 min on 16 vCPUs (AMD EPYC)."]}}